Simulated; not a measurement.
{"series": "H that leaves one passivated site, to end in a nearby bond (at H122, a dangling bond on Ga, backed by two As and one O) in a stack of Al₂O₃ on cation-terminated In₀.₅Ga₀.₅As(001), by the charge", "what_changes": "the charge", "about": "These values are gathered from the members' own records, and the series may have further members that aren't given here. A pair of members is compared in the methods that have both. The methods disagree on it if two put it in opposite orders, each by more than any stated margin, and it's otherwise too close to tell if one is within that margin. Signs are counted likewise. A percentage is null where the mean size is within the margin. Agreement between methods doesn't show that they're right.", "quantities": [{"quantity": "the barrier from the start, in eV", "methods_and_checks": [{"for": ["−1"], "about": "Plane-wave PAW DFT, with waves that fade out about a cutoff of 510 eV and end at 561, the one k-point (¼, ¼, ¼) and 0.01 eV of Gaussian smearing. A learned potential proposed each route, and r²SCAN and HSE06 each relaxed its ends and its elastic band, unless a member's note says otherwise. The other hybrids are single points on HSE06's path, and the other functionals on r²SCAN's. Each member has its own lowest route, so the partner atoms can differ, as well as what the series changes. A route has a start and an end. Each is this route's own local minimum, with the reactants or the products side by side, and their lowest form can lie well under it. Against 10 measured activation energies of H₂'s reaction with dangling bonds and of the H's loss, with zero-point terms, HSE06 was 0.35 eV off on average (16% of their size). That missed our marks, but beat predicting no change between like cases. The others' mean misses were: HISS 0.36 eV (17%), r²SCAN 0.39 eV (18%). At the Si and Ge of a channel, its barriers counted from H₂ in the gas were on average 0.33 eV too low (21%), and its energies to free an H atom 0.48 eV too high (18%). Some of the measured barriers count from H₂ dissolved in the oxide, which could move that first error by 0.1 eV (6%) either way. Those are all in Si, SiGe, SiC or SiO₂, and no other material's, passivant's or step's energy was checked. For Al₂O₃ on cation-terminated In₀.₅Ga₀.₅As(001), the HSE06 barrier for holes from In₀.₅Ga₀.₅As into amorphous Al₂O₃, as a mean over its interfaces, is 0.50 eV (19%) under one laboratory's measurement. For Al₂O₃ on cation-terminated In₀.₅Ga₀.₅As(001), the HSE06 barrier for electrons from the valence edge of In₀.₅Ga₀.₅As into amorphous Al₂O₃, as a mean over its interfaces, is 0.08 eV (2%) under the median of 2 laboratories' measurements. On Al₂O₃ on cation-terminated In₀.₅Ga₀.₅As(001): The disorder of so small a cell leaves a built-in field of about 0.5 V/nm in the film, in HSE06, which shifts its levels with depth."}, {"for": ["no added charge"], "about": "Plane-wave PAW DFT, with waves that fade out about a cutoff of 510 eV and end at 561, the one k-point (¼, ¼, ¼) and 0.01 eV of Gaussian smearing. A learned potential proposed each route, and r²SCAN and HSE06 each relaxed its ends and its elastic band, unless a member's note says otherwise. The other hybrids are single points on HSE06's path, and the other functionals on r²SCAN's. Each member has its own lowest route, so the partner atoms can differ, as well as what the series changes. A route has a start and an end. Each is this route's own local minimum, with the reactants or the products side by side, and their lowest form can lie well under it. Against 10 measured activation energies of H₂'s reaction with dangling bonds and of the H's loss, with zero-point terms, HSE06 was 0.35 eV off on average (16% of their size). That missed our marks, but beat predicting no change between like cases. The others' mean misses were: HISS 0.36 eV (17%), r²SCAN 0.39 eV (18%). At the Si and Ge of a channel, its barriers counted from H₂ in the gas were on average 0.33 eV too low (21%), and its energies to free an H atom 0.48 eV too high (18%). Some of the measured barriers count from H₂ dissolved in the oxide, which could move that first error by 0.1 eV (6%) either way. Those are all in Si, SiGe, SiC or SiO₂, and no other material's, passivant's or step's energy was checked. On Al₂O₃ on cation-terminated In₀.₅Ga₀.₅As(001): The disorder of so small a cell leaves a built-in field of about 0.5 V/nm in the film, in HSE06, which shifts its levels with depth."}], "members": [{"member": "−1", "note": "It breaks Ga2–As9, Ga2–As10 and Ga2–H263. It forms As10–H263 and O118–Al225. In HSE06 and r²SCAN H263 ends on As10 alone, and not midway in a bond.", "HSE06": 1.35, "HISS": 1.53, "r²SCAN": 1.27}, {"member": "no added charge", "note": "It breaks Ga2–As9, Ga2–As10 and Ga2–H263. It forms In3–O118 and As10–H263. In HSE06 and r²SCAN H263 ends on As10 alone, and not midway in a bond. In r²SCAN another route's end, with the products placed otherwise, lies 0.18 eV under this one's, so the barrier from there is that much higher.", "HSE06": 1.17, "HISS": 1.39, "r²SCAN": 1.07, "RPBE": 0.95}], "agreement": {"margin": 0.05, "all methods": {"on_each_member's_sign": {"agree": 2, "disagree": 0}, "on_each_pair's_order": {"agree": 1, "disagree": 0}}, "HISS against HSE06": {"on_each_member's_sign": {"agree": 2, "disagree": 0}, "on_each_pair's_order": {"agree": 1, "disagree": 0}, "mean_difference": 0.2, "mean_absolute_difference_as_percent_of_the_mean_size": 15.9, "mean_absolute_difference_in_changes_between_members_as_percent_of_their_mean_size": 22.2}, "r²SCAN against HSE06": {"on_each_member's_sign": {"agree": 2, "disagree": 0}, "on_each_pair's_order": {"agree": 1, "disagree": 0}, "mean_difference": -0.09, "mean_absolute_difference_as_percent_of_the_mean_size": 7.1, "mean_absolute_difference_in_changes_between_members_as_percent_of_their_mean_size": 11.1}}}, {"quantity": "the reverse barrier, in eV", "methods_and_checks": [{"for": ["−1", "+1"], "about": "Plane-wave PAW DFT, with waves that fade out about a cutoff of 510 eV and end at 561, the one k-point (¼, ¼, ¼) and 0.01 eV of Gaussian smearing. A learned potential proposed each route, and r²SCAN and HSE06 each relaxed its ends and its elastic band, unless a member's note says otherwise. The other hybrids are single points on HSE06's path, and the other functionals on r²SCAN's. Each member has its own lowest route, so the partner atoms can differ, as well as what the series changes. A route has a start and an end. Each is this route's own local minimum, with the reactants or the products side by side, and their lowest form can lie well under it. Against 10 measured activation energies of H₂'s reaction with dangling bonds and of the H's loss, with zero-point terms, HSE06 was 0.35 eV off on average (16% of their size). That missed our marks, but beat predicting no change between like cases. The others' mean misses were: HISS 0.36 eV (17%), r²SCAN 0.39 eV (18%). At the Si and Ge of a channel, its barriers counted from H₂ in the gas were on average 0.33 eV too low (21%), and its energies to free an H atom 0.48 eV too high (18%). Some of the measured barriers count from H₂ dissolved in the oxide, which could move that first error by 0.1 eV (6%) either way. Those are all in Si, SiGe, SiC or SiO₂, and no other material's, passivant's or step's energy was checked. For Al₂O₃ on cation-terminated In₀.₅Ga₀.₅As(001), the HSE06 barrier for holes from In₀.₅Ga₀.₅As into amorphous Al₂O₃, as a mean over its interfaces, is 0.50 eV (19%) under one laboratory's measurement. For Al₂O₃ on cation-terminated In₀.₅Ga₀.₅As(001), the HSE06 barrier for electrons from the valence edge of In₀.₅Ga₀.₅As into amorphous Al₂O₃, as a mean over its interfaces, is 0.08 eV (2%) under the median of 2 laboratories' measurements. On Al₂O₃ on cation-terminated In₀.₅Ga₀.₅As(001): The disorder of so small a cell leaves a built-in field of about 0.5 V/nm in the film, in HSE06, which shifts its levels with depth."}, {"for": ["no added charge"], "about": "Plane-wave PAW DFT, with waves that fade out about a cutoff of 510 eV and end at 561, the one k-point (¼, ¼, ¼) and 0.01 eV of Gaussian smearing. A learned potential proposed each route, and r²SCAN and HSE06 each relaxed its ends and its elastic band, unless a member's note says otherwise. The other hybrids are single points on HSE06's path, and the other functionals on r²SCAN's. Each member has its own lowest route, so the partner atoms can differ, as well as what the series changes. A route has a start and an end. Each is this route's own local minimum, with the reactants or the products side by side, and their lowest form can lie well under it. Against 10 measured activation energies of H₂'s reaction with dangling bonds and of the H's loss, with zero-point terms, HSE06 was 0.35 eV off on average (16% of their size). That missed our marks, but beat predicting no change between like cases. The others' mean misses were: HISS 0.36 eV (17%), r²SCAN 0.39 eV (18%). At the Si and Ge of a channel, its barriers counted from H₂ in the gas were on average 0.33 eV too low (21%), and its energies to free an H atom 0.48 eV too high (18%). Some of the measured barriers count from H₂ dissolved in the oxide, which could move that first error by 0.1 eV (6%) either way. Those are all in Si, SiGe, SiC or SiO₂, and no other material's, passivant's or step's energy was checked. On Al₂O₃ on cation-terminated In₀.₅Ga₀.₅As(001): The disorder of so small a cell leaves a built-in field of about 0.5 V/nm in the film, in HSE06, which shifts its levels with depth."}], "members": [{"member": "−1", "note": "It breaks Ga2–As9, Ga2–As10 and Ga2–H263. It forms As10–H263 and O118–Al225. In HSE06 and r²SCAN H263 ends on As10 alone, and not midway in a bond.", "HSE06": 0.47, "HISS": 0.49, "r²SCAN": 0.42}, {"member": "no added charge", "note": "It breaks Ga2–As9, Ga2–As10 and Ga2–H263. It forms In3–O118 and As10–H263. In HSE06 and r²SCAN H263 ends on As10 alone, and not midway in a bond. In r²SCAN another route's end, with the products placed otherwise, lies 0.18 eV under this one's, so the barrier from there is that much higher.", "HSE06": 0.31, "HISS": 0.41, "r²SCAN": 0.24, "RPBE": 0.22}, {"member": "+1", "note": "It breaks Ga2–H263 and As10–In21. It forms As10–H263. In HSE06 and r²SCAN H263 ends on As10 alone, and not midway in a bond. In HSE06 the program warned that an end may lie above its minimum, which would make the barrier from it too low. In HSE06 the path dips at least 0.06 eV under its start on that side of the top, so the barrier from that dip is higher. In r²SCAN another route's end, with the products placed otherwise, lies 0.41 eV under this one's, so the barrier from there is that much higher.", "HSE06": 0.22, "HISS": 0.31, "r²SCAN": 0.22}], "agreement": {"margin": 0.05, "all methods": {"on_each_member's_sign": {"agree": 3, "disagree": 0}, "on_each_pair's_order": {"agree": 2, "disagree": 0, "too_close_to_tell": 1}}, "HISS against HSE06": {"on_each_member's_sign": {"agree": 3, "disagree": 0}, "on_each_pair's_order": {"agree": 3, "disagree": 0}, "mean_difference": 0.07, "mean_absolute_difference_as_percent_of_the_mean_size": 21.0, "mean_absolute_difference_in_changes_between_members_as_percent_of_their_mean_size": 32.0}, "r²SCAN against HSE06": {"on_each_member's_sign": {"agree": 3, "disagree": 0}, "on_each_pair's_order": {"agree": 2, "disagree": 0, "too_close_to_tell": 1}, "mean_difference": -0.04, "mean_absolute_difference_as_percent_of_the_mean_size": 12.0, "mean_absolute_difference_in_changes_between_members_as_percent_of_their_mean_size": 28.0}}}, {"quantity": "the reaction energy, in eV", "methods_and_checks": [{"for": ["−1"], "about": "Plane-wave PAW DFT, with waves that fade out about a cutoff of 510 eV and end at 561, the one k-point (¼, ¼, ¼) and 0.01 eV of Gaussian smearing. A learned potential proposed each route, and r²SCAN and HSE06 each relaxed its ends and its elastic band, unless a member's note says otherwise. The other hybrids are single points on HSE06's path, and the other functionals on r²SCAN's. Each member has its own lowest route, so the partner atoms can differ, as well as what the series changes. A route has a start and an end. Each is this route's own local minimum, with the reactants or the products side by side, and their lowest form can lie well under it. Against 10 measured activation energies of H₂'s reaction with dangling bonds and of the H's loss, with zero-point terms, HSE06 was 0.35 eV off on average (16% of their size). That missed our marks, but beat predicting no change between like cases. The others' mean misses were: HISS 0.36 eV (17%), r²SCAN 0.39 eV (18%). At the Si and Ge of a channel, its barriers counted from H₂ in the gas were on average 0.33 eV too low (21%), and its energies to free an H atom 0.48 eV too high (18%). Some of the measured barriers count from H₂ dissolved in the oxide, which could move that first error by 0.1 eV (6%) either way. Those are all in Si, SiGe, SiC or SiO₂, and no other material's, passivant's or step's energy was checked. For Al₂O₃ on cation-terminated In₀.₅Ga₀.₅As(001), the HSE06 barrier for holes from In₀.₅Ga₀.₅As into amorphous Al₂O₃, as a mean over its interfaces, is 0.50 eV (19%) under one laboratory's measurement. For Al₂O₃ on cation-terminated In₀.₅Ga₀.₅As(001), the HSE06 barrier for electrons from the valence edge of In₀.₅Ga₀.₅As into amorphous Al₂O₃, as a mean over its interfaces, is 0.08 eV (2%) under the median of 2 laboratories' measurements. On Al₂O₃ on cation-terminated In₀.₅Ga₀.₅As(001): The disorder of so small a cell leaves a built-in field of about 0.5 V/nm in the film, in HSE06, which shifts its levels with depth."}, {"for": ["no added charge"], "about": "Plane-wave PAW DFT, with waves that fade out about a cutoff of 510 eV and end at 561, the one k-point (¼, ¼, ¼) and 0.01 eV of Gaussian smearing. A learned potential proposed each route, and r²SCAN and HSE06 each relaxed its ends and its elastic band, unless a member's note says otherwise. The other hybrids are single points on HSE06's path, and the other functionals on r²SCAN's. Each member has its own lowest route, so the partner atoms can differ, as well as what the series changes. A route has a start and an end. Each is this route's own local minimum, with the reactants or the products side by side, and their lowest form can lie well under it. Against 10 measured activation energies of H₂'s reaction with dangling bonds and of the H's loss, with zero-point terms, HSE06 was 0.35 eV off on average (16% of their size). That missed our marks, but beat predicting no change between like cases. The others' mean misses were: HISS 0.36 eV (17%), r²SCAN 0.39 eV (18%). At the Si and Ge of a channel, its barriers counted from H₂ in the gas were on average 0.33 eV too low (21%), and its energies to free an H atom 0.48 eV too high (18%). Some of the measured barriers count from H₂ dissolved in the oxide, which could move that first error by 0.1 eV (6%) either way. Those are all in Si, SiGe, SiC or SiO₂, and no other material's, passivant's or step's energy was checked. On Al₂O₃ on cation-terminated In₀.₅Ga₀.₅As(001): The disorder of so small a cell leaves a built-in field of about 0.5 V/nm in the film, in HSE06, which shifts its levels with depth."}], "members": [{"member": "−1", "note": "It breaks Ga2–As9, Ga2–As10 and Ga2–H263. It forms As10–H263 and O118–Al225. In HSE06 and r²SCAN H263 ends on As10 alone, and not midway in a bond.", "HSE06": 0.88, "HISS": 1.04, "r²SCAN": 0.85}, {"member": "no added charge", "note": "It breaks Ga2–As9, Ga2–As10 and Ga2–H263. It forms In3–O118 and As10–H263. In HSE06 and r²SCAN H263 ends on As10 alone, and not midway in a bond. In r²SCAN another route's end, with the products placed otherwise, lies 0.18 eV under this one's, so the barrier from there is that much higher.", "HSE06": 0.85, "HISS": 0.98, "r²SCAN": 0.83, "RPBE": 0.73}], "agreement": {"margin": 0.05, "all methods": {"on_each_member's_sign": {"agree": 2, "disagree": 0}, "on_each_pair's_order": {"agree": 0, "disagree": 0, "too_close_to_tell": 1}}, "HISS against HSE06": {"on_each_member's_sign": {"agree": 2, "disagree": 0}, "on_each_pair's_order": {"agree": 0, "disagree": 0, "too_close_to_tell": 1}, "mean_difference": 0.145, "mean_absolute_difference_as_percent_of_the_mean_size": 16.8, "mean_absolute_difference_in_changes_between_members_as_percent_of_their_mean_size": null}, "r²SCAN against HSE06": {"on_each_member's_sign": {"agree": 2, "disagree": 0}, "on_each_pair's_order": {"agree": 0, "disagree": 0, "too_close_to_tell": 1}, "mean_difference": -0.025, "mean_absolute_difference_as_percent_of_the_mean_size": 2.9, "mean_absolute_difference_in_changes_between_members_as_percent_of_their_mean_size": null}}}, {"quantity": "the top's height over the separated reactants, with the site neutral, any molecule in the gas and any carrier at the band edge of In₀.₅Ga₀.₅As, in eV", "methods_and_checks": [{"for": ["−1", "+1"], "about": "Plane-wave PAW DFT, with waves that fade out about a cutoff of 510 eV and end at 561, the one k-point (¼, ¼, ¼) and 0.01 eV of Gaussian smearing. A learned potential proposed each route, and r²SCAN and HSE06 each relaxed its ends and its elastic band, unless a member's note says otherwise. The other hybrids are single points on HSE06's path, and the other functionals on r²SCAN's. Each member has its own lowest route, so the partner atoms can differ, as well as what the series changes. A route has a start and an end. Each is this route's own local minimum, with the reactants or the products side by side, and their lowest form can lie well under it. Against 10 measured activation energies of H₂'s reaction with dangling bonds and of the H's loss, with zero-point terms, HSE06 was 0.35 eV off on average (16% of their size). That missed our marks, but beat predicting no change between like cases. The others' mean misses were: HISS 0.36 eV (17%), r²SCAN 0.39 eV (18%). At the Si and Ge of a channel, its barriers counted from H₂ in the gas were on average 0.33 eV too low (21%), and its energies to free an H atom 0.48 eV too high (18%). Some of the measured barriers count from H₂ dissolved in the oxide, which could move that first error by 0.1 eV (6%) either way. Those are all in Si, SiGe, SiC or SiO₂, and no other material's, passivant's or step's energy was checked. For Al₂O₃ on cation-terminated In₀.₅Ga₀.₅As(001), the HSE06 barrier for holes from In₀.₅Ga₀.₅As into amorphous Al₂O₃, as a mean over its interfaces, is 0.50 eV (19%) under one laboratory's measurement. For Al₂O₃ on cation-terminated In₀.₅Ga₀.₅As(001), the HSE06 barrier for electrons from the valence edge of In₀.₅Ga₀.₅As into amorphous Al₂O₃, as a mean over its interfaces, is 0.08 eV (2%) under the median of 2 laboratories' measurements. On Al₂O₃ on cation-terminated In₀.₅Ga₀.₅As(001): The disorder of so small a cell leaves a built-in field of about 0.5 V/nm in the film, in HSE06, which shifts its levels with depth."}, {"for": ["no added charge"], "about": "Plane-wave PAW DFT, with waves that fade out about a cutoff of 510 eV and end at 561, the one k-point (¼, ¼, ¼) and 0.01 eV of Gaussian smearing. A learned potential proposed each route, and r²SCAN and HSE06 each relaxed its ends and its elastic band, unless a member's note says otherwise. The other hybrids are single points on HSE06's path, and the other functionals on r²SCAN's. Each member has its own lowest route, so the partner atoms can differ, as well as what the series changes. A route has a start and an end. Each is this route's own local minimum, with the reactants or the products side by side, and their lowest form can lie well under it. Against 10 measured activation energies of H₂'s reaction with dangling bonds and of the H's loss, with zero-point terms, HSE06 was 0.35 eV off on average (16% of their size). That missed our marks, but beat predicting no change between like cases. The others' mean misses were: HISS 0.36 eV (17%), r²SCAN 0.39 eV (18%). At the Si and Ge of a channel, its barriers counted from H₂ in the gas were on average 0.33 eV too low (21%), and its energies to free an H atom 0.48 eV too high (18%). Some of the measured barriers count from H₂ dissolved in the oxide, which could move that first error by 0.1 eV (6%) either way. Those are all in Si, SiGe, SiC or SiO₂, and no other material's, passivant's or step's energy was checked. On Al₂O₃ on cation-terminated In₀.₅Ga₀.₅As(001): The disorder of so small a cell leaves a built-in field of about 0.5 V/nm in the film, in HSE06, which shifts its levels with depth."}], "members": [{"member": "−1", "note": "It breaks Ga2–As9, Ga2–As10 and Ga2–H263. It forms As10–H263 and O118–Al225. In HSE06 and r²SCAN H263 ends on As10 alone, and not midway in a bond.", "HSE06": 2.17, "HISS": 2.29, "r²SCAN": 2.14}, {"member": "no added charge", "note": "It breaks Ga2–As9, Ga2–As10 and Ga2–H263. It forms In3–O118 and As10–H263. In HSE06 and r²SCAN H263 ends on As10 alone, and not midway in a bond. In r²SCAN another route's end, with the products placed otherwise, lies 0.18 eV under this one's, so the barrier from there is that much higher.", "HSE06": 1.17, "HISS": 1.39, "r²SCAN": 1.07, "RPBE": 0.95}, {"member": "+1", "note": "It breaks Ga2–H263 and As10–In21. It forms As10–H263. In HSE06 and r²SCAN H263 ends on As10 alone, and not midway in a bond. In HSE06 the program warned that an end may lie above its minimum, which would make the barrier from it too low. In HSE06 the path dips at least 0.06 eV under its start on that side of the top, so the barrier from that dip is higher. In r²SCAN another route's end, with the products placed otherwise, lies 0.41 eV under this one's, so the barrier from there is that much higher.", "HSE06": 1.05, "HISS": 1.1, "r²SCAN": 1.26}], "agreement": {"margin": 0.05, "all methods": {"on_each_member's_sign": {"agree": 3, "disagree": 0}, "on_each_pair's_order": {"agree": 2, "disagree": 1}}, "HISS against HSE06": {"on_each_member's_sign": {"agree": 3, "disagree": 0}, "on_each_pair's_order": {"agree": 3, "disagree": 0}, "mean_difference": 0.13, "mean_absolute_difference_as_percent_of_the_mean_size": 8.9, "mean_absolute_difference_in_changes_between_members_as_percent_of_their_mean_size": 15.2}, "r²SCAN against HSE06": {"on_each_member's_sign": {"agree": 3, "disagree": 0}, "on_each_pair's_order": {"agree": 2, "disagree": 1}, "mean_difference": 0.0267, "mean_absolute_difference_as_percent_of_the_mean_size": 7.7, "mean_absolute_difference_in_changes_between_members_as_percent_of_their_mean_size": 27.7}}}]}